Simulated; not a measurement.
{"formula": "NiFe2Se4", "space_group": "Cm", "property": "band gap", "method": {"name": "HSE06, without phonons or spin–orbit coupling", "program": "dft", "known_error": "In our tests on 44 magnetic insulators of 3d metals, HSE06 missed the measured gap, mostly an edge of absorption, by 0.7 eV on average, and was usually too wide."}, "notes": ["The least direct gap is taken within one spin.", "HSE06's band edges were sought on its k-mesh, at points where the ground state's bands lie at or near their edges, and where its own levels pointed to a narrower gap. So a place that symmetry doesn't fix is usually taken from those bands, and is only rough.", "HSE06 can open a false gap in a magnetic chalcogenide, pnictide or intermetallic compound of V, Cr, Fe, Co or Ni that is really a metal, or make a real gap far too wide: in one of our tests three times the measured one.", "Coordinates of k are in the reciprocal axes of the conventional cell.", "The remaining notes are on the crystal's structure and ground state.", "Without a U, r²SCAN can turn an insulating sulfide or selenide with moments into a metal, as r²SCAN did GaV₄S₈ in our tests, though most such metals had no gap in HSE06 either.", "r²SCAN can give a metal moments that are too large, or that the real one lacks, and can choose the wrong order."], "caution": "Some of these results are doubtful; see the notes after them.", "structure": {"cell": {"a": 12.952, "b": 3.602, "c": 6.238, "beta": 117.1}, "sites": [["Ni", "2a", 0, 0, 0], ["Fe", "2a", 0.2603, 0, 0.2873], ["Fe", "2a", 0.5217, 0, 0.5807], ["Se", "2a", 0.1474, 0, 0.8402], ["Se", "2a", 0.3771, 0, 0.7337], ["Se", "2a", 0.6221, 0, 0.3005], ["Se", "2a", 0.8958, 0, 0.2561]], "relaxed_in": "r²SCAN", "starting_structure": "a calculated one from the Alexandria database"}, "values": {"band_gap_eV": 0.21, "gap_type": "indirect", "valence_top_at": "zone-boundary point k = (1, 0, 0)", "conduction_bottom_at": "near k = (0.96, 0, −0.38)", "least_direct_gap_eV": 0.26, "least_direct_gap_at": "zone-boundary point k = (1, 0, 0)"}, "ground_state": {"method": "r²SCAN", "program": "dft", "energy_above_hull_meV_per_atom": 84, "band_gap_eV": 0.0, "magnetic_order": "ferrimagnetic"}, "notes_on_the_results": {"notes": ["Both edges belong to the majority spin.", "HSE06's state is the lower of two that were found with the d or f orbitals filled differently, by 9 meV per atom."]}, "run_times": {"this_property": ["HSE06 single point with band energies, 4 runs (7 atoms, 135 k-points, spin-polarised): from 2.2 min to 3.4 min (both of those: bands at 15 k-points) on 16 vCPUs (Intel Xeon), summing to 11 min.", "PBEsol+U single point, 6 runs (7 atoms, 30 k-points, spin-polarised): 13 to 32 s each on 4 vCPUs (Intel Xeon), summing to 2.4 min.", "PBEsol+U search for the lowest filling of the orbitals (7 atoms, 30 k-points, spin-polarised, light settings): 56 s on 4 vCPUs (Intel Xeon).", "Together these used 3.1 vCPU-hours."]}}